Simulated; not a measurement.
{"formula": "NaLiTb2Se4", "space_group": "Imma", "property": "band gap", "method": {"name": "HSE06, without phonons or spin–orbit coupling", "program": "our DFT code", "known_error": "In our tests on six semiconductors with 4f electrons in the core, HSE06's gap was narrower than the measured one, mostly an edge of absorption, by 0.35 eV on average and by up to 0.6."}, "notes": ["Real 4f levels can lie within the gap, and absorb light below it.", "The remaining notes are on the crystal's structure and ground state.", "Tb is calculated as trivalent, with its 4f electrons held in the core, so their moment and levels are left out. Its PAW file is pslibrary's, regenerated with an added f projector that was set by agreement with VASP."], "values": {"band_gap_eV": 2.4, "gap_type": "direct", "valence_top_at": "Γ", "conduction_bottom_at": "Γ", "least_direct_gap_eV": 2.4}, "structure": {"cell": {"a": 8.192, "b": 8.258, "c": 11.638}, "sites": [["Na", "4c", 0.25, 0.25, 0.25], ["Li", "4a", 0, 0, 0], ["Tb", "4b", 0, 0, 0.5], ["Tb", "4d", 0.25, 0.25, 0.75], ["Se", "8h", 0, 0.0084, 0.7479], ["Se", "8i", 0.2469, 0.25, 0.5039]], "relaxed_in": "r²SCAN", "starting_structure": "a calculated one from the Alexandria database"}, "ground_state": {"method": "r²SCAN", "program": "our DFT code", "energy_above_hull_meV_per_atom": 8, "band_gap_eV": 1.99, "magnetic_order_without_4f_moments": "none"}, "run_times": {"this_property": ["Our DFT code, HSE06 single point with band energies (16 atoms, 3×3×3 k-mesh, bands at 2 k-points): 2.0 min on 16 vCPUs (Intel Xeon)."]}}